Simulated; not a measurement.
{"formula": "Cu7P12S9Br7", "space_group": "P6_3mc", "property": "Bader charges", "method": {"name": "r²SCAN, with Bader's analysis of the density", "program": "our DFT code", "known_error": "In our tests on over 100 crystals, our DFT code's and VASP's mean charges of an element differed by 0.01 e in the median, and by about 0.3 e at most, in perchlorates, where our DFT code's match a calculation with all the electrons."}, "notes": ["Sites are numbered by element in the order of the structure's list, and are given only where an element's atoms differ by 0.05 e or more.", "A Bader charge is not an oxidation state: in a salt it's usually smaller, and in an alloy it also counts how the atoms share the space.", "Our own script averages the atoms' charges, and gives any maximum of the density on a bond between two like atoms of a non-metal or metalloid to those atoms.", "The remaining notes are on the crystal's structure and ground state.", "r²SCAN puts Cu's and Ag's filled d levels too high, so such a compound's gap is typically 0.6 to 1.1 eV too narrow, and can close."], "structure": {"cell": {"a": 16.816, "c": 6.516}, "sites": [["Cu", "2b", "1/3", "2/3", 0], ["Cu", "6c", 0.0812, 0.9188, 0.0294], ["Cu", "6c", 0.4527, 0.5473, 0.5194], ["P", "6c", 0.1507, 0.8493, 0.1373], ["P", "6c", 0.2607, 0.7393, 0.12], ["P", "12d", 0.1681, 0.4749, 0.3957], ["S", "6c", 0.2048, 0.7952, 0.9209], ["S", "12d", 0.072, 0.3394, 0.3216], ["Br", "2b", "1/3", "2/3", 0.6333], ["Br", "6c", 0.0779, 0.9221, 0.6524], ["Br", "6c", 0.468, 0.532, 0.887]], "relaxed_in": "r²SCAN", "starting_structure": "a calculated one from the Open Quantum Materials Database"}, "values": {"mean_charges_e": {"Cu": 0.5, "P": 0.49, "S": -0.61, "Br": -0.56}, "charges_of_unlike_sites_e": {"Cu1": 0.43, "Cu2": 0.51, "Cu3": 0.51, "P1": 0.91, "P2": 0.32, "P3": 0.36}, "mean_basin_volumes_Å3": {"Cu": 14.6, "P": 17.5, "S": 28.2, "Br": 33.1}}, "ground_state": {"method": "r²SCAN", "program": "our DFT code", "energy_above_hull_meV_per_atom": 0, "magnetic_order": "none"}, "run_times": {"this_property": ["Our DFT code, r²SCAN single point with Bader charges (70 atoms, 54 k-points): 2.2 min on 16 vCPUs (Intel Xeon)."]}}